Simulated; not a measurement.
{"formula": "KSrCoH6", "space_group": "F-43m", "property": "point defect", "of": {"defect": "H vacancy"}, "method": {"name": "HSE06 supercell at one k-point, with the atoms held where r²SCAN left them after a search in PBEsol, and corrected for its size", "program": "VASP 6.6.1, with our DFT code for the band gap and the permittivities, and pydefect 0.10.1 for the correction", "known_error": "Seven anion vacancies' levels were 0.5 eV from measured ones on average."}, "notes": ["Charges from +1 to −1 were calculated, in a supercell of 72 atoms whose images lie 10.7 Å apart. There, at one mean-value k-point, away from Γ, VASP relaxed five defect structures with PBEsol, and then, with r²SCAN, the best at each charge that the defect held. A relaxation stops, often at its first step in the second functional, once it is predicted to gain under 4 meV more in the first or 8 meV in the second, and that gain is counted. One that runs out of steps may have up to 50 meV left. The size correction (after Kumagai and Oba) uses a static permittivity of 7.7.", "HSE06 may make the gap of a non-magnetic compound of Co far too wide, as it does pyrite's by over 1 eV, so levels may lie nearer one edge or both than is given.", "The remaining notes are on the crystal's structure and ground state.", "The gap in r²SCAN is typically 20 to 30% too narrow, by our tests."], "values": {"host_band_gap_eV": 4.38, "stable_charges": [1, 0], "transition_levels": [{"charges": "+1/0", "above_valence_band_eV": 2.1, "below_conduction_band_eV": 2.27}]}, "structure": {"cell": {"a": 7.536}, "sites": [["K", "4a", 0, 0, 0], ["Sr", "4b", 0.5, 0.5, 0.5], ["Co", "4c", 0.25, 0.25, 0.25], ["H", "24g", 0.0448, 0.25, 0.25]], "relaxed_in": "r²SCAN", "starting_structure": "a calculated one, made by putting other elements into a structure from the Materials Project or the Crystallography Open Database and relaxing it with the learned potential PET-OMat"}, "ground_state": {"method": "r²SCAN", "program": "our DFT code", "energy_above_hull_meV_per_atom": 0, "magnetic_order": "none"}, "notes_on_the_results": {"notes": ["VASP then ran HSE06 on three of the defect's structures and on the perfect cell, with the atoms held. Those are the states that were stable in r²SCAN or might become so, and the hybrid hasn't tested any other charge. The valence-band top is the perfect cell's highest level, moved by r²SCAN's step from its k-point to the true top, and the gap of 4.4 eV is HSE06's by our DFT code.", "As the Fermi level rises through the gap, the defect's charge goes from +1 to 0. (+1/0) lies 2.10 eV above the valence-band top and 2.27 eV below the conduction-band bottom. No negative state was found to be stable in the gap (though the crossing (0/−1) lies only 0.30 eV inside the conduction band).", "Counting from the valence-band top, the study from r²SCAN's energies, in the same gap, has (+1/0) at 2.12 eV; (0/−1) at 4.31 eV.", "At a charge of +1, its nearest Co (at first 1.55 Å away) moves by under 0.05 Å on average. At a charge of 0, with one unpaired electron and 85% of the atoms' spin on one Co, its nearest Co (at first 1.55 Å away) moves about 0.05 Å outwards."]}, "run_times": {"this_property": ["Our DFT code, r²SCAN single point (9 atoms, 5×5×5 k-mesh): 6 s on 4 vCPUs (Intel Xeon).", "Our DFT code, HSE06 single point with band energies (9 atoms, 5×5×5 k-mesh, bands at 2 k-points): 15 s on 16 vCPUs (Intel Xeon).", "Our DFT code, r²SCAN single point with band energies (9 atoms, 6×6×6 k-mesh, bands at 4 k-points): 9 s on 4 vCPUs (Intel Xeon).", "Our DFT code, r²SCAN DFPT Γ-point phonons, permittivity and Born charges with their ground state (9 atoms, 5×5×5 k-mesh, further k-points of its own for the field's response): 47 s on 4 vCPUs (Intel Xeon).", "pydefect, finite-size charge corrections, 6 runs: 1 to 3 s each on 4 vCPUs (AMD EPYC), summing to 13 s.", "Its runs, timed or not, include those on the perfect crystal, and the semilocal search for the defect's structures."]}}